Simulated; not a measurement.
{"formula": "Ba2AlSbO6", "space_group": "Fm-3m", "property": "lattice thermal conductivity", "of": {"temperature_K": 600}, "method": {"name": "the phonons' Boltzmann equation with three-phonon, four-phonon and isotope scattering, and wave-like tunnelling between branches, on forces from r²SCAN", "program": "The DFT code, phono3py 4.13 and FourPhonon 1.3, with our own scripts for the force constants", "known_error": "In our test of r²SCAN near 300 K on 7 crystals with such strongly damped phonons, it was typically a factor of 1.4 from the measured value, and mostly too low."}, "notes": ["The crystal is taken as perfectly ordered, and any mixing of its elements on one kind of site, as in a solid solution, would usually lower the conductivity, and greatly if their masses differ widely.", "The conductivity is a mean over directions, for the perfect lattice as it is at 0 K, whether or not that survives to this temperature.", "The force constants were fitted to the forces in 52 randomly displaced supercells, with Born charges found by perturbation theory with r²SCAN.", "The strongest bonds set the cubic forces' share, which says little of a loosely held atom.", "The carriers' medians are weighted by the heat that each mode carries, and that of the free path needn't be the product of the other two. These medians follow whichever modes still carry the heat, so more scattering can raise them.", "Branches are counted from the lowest at each wavevector.", "The phonons' mesh has 729 wavevectors, and a listed mode's share of the heat is that of all its equivalent wavevectors together. The modes nearest Γ also stand for the longer waves that the mesh misses, so their shares, and those of the lowest frequencies, depend on the mesh.", "Tunnelling between branches is in the conductivity, and is left out of the shares of the heat and of the medians.", "Wavevectors q are in the reciprocal axes of the conventional cell.", "The values leave out spin–orbit coupling.", "The remaining notes are on the crystal's structure and ground state.", "The gap in r²SCAN is typically 20 to 30% too narrow, by our tests."], "caution": "Some of these results are doubtful; see the notes after them.", "values": {"conductivity_W_per_m_K": 4.6, "isotopically_pure_conductivity_W_per_m_K": 4.6, "conductivity_in_100_nm_grains_W_per_m_K": 3.4, "frequency_below_which_heat_is_carried_in_100_nm_grains_cm-1": {"50%": 97, "90%": 359}, "percent_of_heat_by_the_lowest_three_branches_in_100_nm_grains": 66, "lattice_thermal_diffusivity_mm2_per_s": 1.5, "isochoric_heat_capacity_MJ_per_m3_K": 3.07, "heat_carriers": {"median_free_path_nm": 23, "median_speed_km_per_s": 3.7, "median_lifetime_ps": 4.7, "percent_of_heat_capacity_that_carries_half_the_heat": 0.65}, "frequency_below_which_heat_is_carried_cm-1": {"50%": 79, "90%": 311}, "percent_of_heat_by_frequency_cm-1": {"0 to 50": 18, "50 to 100": 50, "100 to 150": 10, "150 to 200": 3, "200 to 250": 4, "250 to 300": 4, "300 to 350": 3, "350 to 400": 3, "400 to 450": 1, "over 450": 5}, "percent_of_heat_by_branch": {"1": 20, "2": 28, "3": 27, "4": 1, "5": 1, "6": 2, "7 to 30": 21}, "modes_that_carry_the_most_heat": [{"branch": 3, "at": "q = (1/9, 1/9, 1/9)", "equivalent_wavevectors": 8, "frequency_cm-1": 57, "speed_km_per_s": 6.8, "lifetime_ps": 17, "percent_of_heat": 12.7}, {"branch": 1, "at": "q = (2/9, 0, 0)", "equivalent_wavevectors": 6, "frequency_cm-1": 42, "speed_km_per_s": 4.3, "lifetime_ps": 33, "percent_of_heat": 6.8}, {"branch": 2, "at": "q = (2/9, 0, 0)", "equivalent_wavevectors": 6, "frequency_cm-1": 42, "speed_km_per_s": 4.3, "lifetime_ps": 33, "percent_of_heat": 6.8}, {"branch": 2, "at": "q = (2/9, 2/9, 0)", "equivalent_wavevectors": 12, "frequency_cm-1": 58, "speed_km_per_s": 4.0, "lifetime_ps": 19, "percent_of_heat": 5.7}, {"branch": 3, "at": "q = (1/3, 1/9, 1/9)", "equivalent_wavevectors": 24, "frequency_cm-1": 97, "speed_km_per_s": 5.5, "lifetime_ps": 4.3, "percent_of_heat": 4.5}, {"branch": 3, "at": "q = (2/9, 2/9, 0)", "equivalent_wavevectors": 12, "frequency_cm-1": 87, "speed_km_per_s": 5.9, "lifetime_ps": 6.2, "percent_of_heat": 4.1}, {"branch": 2, "at": "q = (1/3, 1/9, 1/9)", "equivalent_wavevectors": 24, "frequency_cm-1": 63, "speed_km_per_s": 3.7, "lifetime_ps": 8.5, "percent_of_heat": 4.0}, {"branch": 2, "at": "q = (1/9, 1/9, 1/9)", "equivalent_wavevectors": 8, "frequency_cm-1": 29, "speed_km_per_s": 3.5, "lifetime_ps": 10, "percent_of_heat": 2.1}], "heat_capacity_weighted_anharmonic_linewidth_percent_of_frequency": 4.7, "cubic_forces_at_classical_thermal_displacements_percent_of_harmonic": 20, "four_phonon_percent_of_heat_carrying_phonons_scattering": 10, "tunnelling_percent_of_conductivity": 13}, "structure": {"cell": {"a": 7.971}, "sites": [["Ba", "8c", 0.25, 0.25, 0.25], ["Al", "4a", 0, 0, 0], ["Sb", "4b", 0.5, 0.5, 0.5], ["O", "24e", 0.2477, 0, 0]], "relaxed_in": "r²SCAN", "starting_structure": "a calculated one from the Alexandria database"}, "ground_state": {"method": "r²SCAN", "program": "dft", "energy_above_hull_meV_per_atom": 14, "magnetic_order": "none"}, "notes_on_the_results": {"notes": ["The conductivity would be 10% higher without four-phonon scattering, and unchanged in the relaxation-time approximation.", "Our own correction for the longest sound waves, which phono3py's mesh samples poorly, gives 14% of the conductivity.", "The grains' walls are taken to scatter every phonon. The conductivity in grains includes 0.57 W/(m K) of tunnelling, which was calculated again with the walls' scattering added to the modes' widths.", "Tunnelling isn't calculated again for the mean values without four-phonon scattering and with one isotope of each element, but is held at 0.58 W/(m K).", "By the fitted force constants, the lowest optical mode at Γ is 143 cm⁻¹, with 100% of its kinetic energy on Ba; and the lowest mode of the waves that double the cell, at L, is 101 cm⁻¹, moving the atoms mostly across the wavevector, with 69% of its kinetic energy on Ba, 21% on Sb and 10% on O. A mode can be low because its atoms are heavy, so these shares needn't show which atom is held most loosely.", "At 600 K its phonons are strongly damped. Heat then also shifts their frequencies, which is left out, and can change the value by a third or more.", "A separate calculation of its harmonic spectrum, by frozen waves, found no imaginary mode at its own wavevectors.", "The remaining notes are on the crystal's structure and ground state.", "Another structure of this formula, one from our own calculations in space group R-3m, lies 9 meV per atom below the crystal."]}, "run_times": {"this_property": ["Drawing of randomly displaced supercells: 1 s on 4 vCPUs (AMD EPYC).", "r²SCAN single point, 40 runs: from 10 s (30 atoms, 12 k-points) to 29 s (50 atoms, 2×2×2 k-mesh) on 4 vCPUs (AMD EPYC), summing to 12 min.", "r²SCAN single point, 16 runs (50 atoms): from 8 s to 10 s (both of those: 9 k-points) on 16 vCPUs (AMD EPYC), summing to 2.4 min.", "r²SCAN DFPT permittivity and Born charges with their ground state (10 atoms, 5×5×5 k-mesh, further k-points of its own for the field's response): 24 s on 4 vCPUs (AMD EPYC).", "phono3py and FourPhonon, phonon Boltzmann transport with three-phonon scattering and randomly sampled four-phonon processes, after a fit of force constants to given forces (10 atoms, 729 three-phonon q-points): 51 s on 16 vCPUs (AMD EPYC).", "Together these used 1.7 vCPU-hours."]}}